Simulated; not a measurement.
{"material": "amorphous SiO₂/largely crystalline HfO₂ with an oxide layer of 75% Be and 25% Ga", "family": "dipole layers between amorphous silica and largely crystalline hafnia", "design": {"dopant": "Ga", "codopant": "Be", "share": 75}, "added_cations_1e14_per_cm2": {"Be": 5.44, "Ga": 1.81}, "method": "Learned potentials made this structure. NEP89 quenched the two films, and PET-MAD relaxed them, and then, with every mass set to 25 u, melted the middle of the stack at 5000 K, held it at 3200 K for 4.5 ps, cooled it to 1400 K in 9 ps and then to 100 K, and relaxed it. r²SCAN at 500 eV (PAW, Γ point, dipole correction) then relaxed it for up to 12 steps, towards 0.12 eV/Å. Atoms tagged 0 stayed where the potentials put them, and those tagged 2 moved as one body. The undoped stacks' and crystalline oxides' values were calculated beforehand in the DFT code, with the same PAW files. A threshold shift is the vacuum step of a blank, which is the same stack with a layer of HfO₂, less this stack's.", "check_against_measurements": "This method missed its check: for six elements, differences between mean shifts were 0.32 V off, where 0.25 was allowed and predicting no change gives 0.44. That supports a large change's direction, and not its size. The other quantities are unchecked. No measured shift was compared for Be. No measured shift was compared for Ga.", "limits": "There is no silicon channel, gate metal or fixed charge, and the layer was put at the interface by hand. The potentials have no explicit long-range electrostatics. PET-MAD's energies favour large dipoles more than r²SCAN's do, so it probably exaggerates differences between layers. The slab's free faces can set its gap. The melt's height is fixed by an assumed volume for each oxide, which the added thickness mostly repeats.", "note": "This is one small glass. Its step scatters from glass to glass by 0.6 to 1.2 V, depending on the layer, so only the mean of many is a prediction. A state's shares are as the DFT code divides it among the atoms, and another division would give other shares.", "zero_of_the_shifts": "The blank only adds HfO₂ to HfO₂, which should shift nothing, yet its vacuum step lies 0.26 ± 0.05 V from that of the stack with no layer, for an unknown cause. So the zero of these shifts is unsure by about that much, and those from the blank were mostly more negative than the measured ones.", "threshold_shift_of_all_cells_V": {"mean": 0.144, "standard_error": 0.078, "cells": 127, "mean_from_the_stack_with_no_layer": 0.412}, "r2SCAN": {"vacuum_step_hafnia_less_silica_eV": -2.846, "slab_gap_eV": 3.271, "highest_filled_state_shares": {"O": 0.94, "Si": 0.03, "Hf": 0.0, "Be": 0.02, "Ga": 0.0}, "lowest_empty_state_shares": {"O": 0.4, "Si": 0.0, "Hf": 0.6, "Be": 0.0, "Ga": 0.0}, "threshold_shift_V": 0.461, "largest_force_left_eV_per_angstrom": 0.085, "dopants": {"Be": {"effective_coordination_number": 3.0, "oxygen_bond_angstrom": 1.552, "share_of_its_oxygens_on_Si": 0.64, "share_of_its_oxygens_on_Hf": 0.36}, "Ga": {"effective_coordination_number": 3.97, "oxygen_bond_angstrom": 1.842, "share_of_its_oxygens_on_Si": 0.62, "share_of_its_oxygens_on_Hf": 0.12}}, "Si_O_Si_bridges": 38, "oxygens_on_one_Si": 21, "O_O_bonds": 0}, "structure_from_the_learned_potentials": {"cell_angstrom": [10.5, 10.5, 28.0], "elements": "O Si Si Si O O O Si O O O Si Si O Si O Si Si Si O Si O O Si O O O Si Si O O O O O Si O O Si O O Si O O O O Si O O Si O O O O Si O Si O O O Si Si O O Si O O O O O O O O Hf O O Hf O O O O Hf O O Hf Hf O Hf O O O Hf O Hf O O O O O Hf O Hf O O O Hf O O Hf O O Hf Hf O O Hf O O O O Hf Hf O O O O Hf O Hf O O Hf O O O Hf O O O Hf O Hf O O Hf O O O O Be Be Ga Be Be Be O O Ga O O O Be", "tags": "11100011111001000110111001011001110001011000001100101011000001110010000121212211121221122211111221212111221211112122221122111122221211222222112111111111111111111", "positions_angstrom": [[10.411, 10.491, 12.886], [4.826, 3.467, 11.358], [6.387, 7.379, 9.244], [1.159, 3.825, 6.045], [6.919, 7.622, 6.061], [6.469, 1.469, 6.282], [10.334, 4.136, 9.974], [9.277, 3.588, 11.058], [7.161, 1.988, 13.751], [7.433, 0.269, 11.206], [2.191, 10.464, 16.992], [8.874, 3.632, 6.37], [10.361, 4.846, 8.546], [1.363, 0.063, 10.839], [3.841, 4.795, 5.849], [1.033, 4.197, 7.632], [7.846, 0.888, 6.959], [8.112, 1.093, 10.053], [3.843, 8.989, 10.112], [4.77, 3.497, 5.45], [7.159, 5.591, 11.635], [5.586, 10.102, 13.46], [10.386, 7.582, 17.705], [8.081, 8.376, 6.944], [1.217, 0.791, 8.282], [3.841, 3.872, 12.577], [1.856, 8.238, 7.462], [0.618, 7.372, 16.199], [0.516, 10.475, 9.473], [8.982, 2.022, 6.664], [10.392, 9.069, 8.914], [0.924, 8.273, 12.408], [6.804, 6.596, 12.829], [6.027, 7.54, 15.145], [2.26, 1.358, 7.179], [3.602, 4.779, 7.448], [3.718, 9.927, 8.672], [7.387, 7.018, 14.306], [2.317, 4.683, 5.256], [9.746, 0.8, 10.187], [3.085, 0.153, 15.494], [7.567, 8.204, 8.504], [1.594, 2.268, 6.03], [10.159, 4.002, 5.419], [4.715, 6.122, 5.527], [6.066, 3.047, 6.333], [5.198, 1.94, 11.454], [2.964, 10.318, 13.886], [0.318, 7.854, 7.938], [0.245, 6.421, 8.712], [3.928, 9.88, 11.467], [8.157, 9.908, 6.403], [1.688, 3.728, 13.772], [4.162, 3.597, 8.39], [8.127, 2.704, 10.337], [4.155, 9.54, 13.034], [7.372, 3.883, 5.809], [3.384, 2.216, 7.991], [7.768, 0.681, 8.545], [3.17, 9.232, 7.296], [5.41, 7.195, 6.537], [4.082, 3.874, 9.957], [6.104, 4.414, 11.539], [2.718, 4.88, 13.148], [5.585, 6.609, 8.052], [2.811, 0.039, 6.403], [2.671, 7.925, 10.363], [9.612, 7.793, 6.817], [8.996, 4.578, 7.693], [4.389, 8.449, 6.605], [5.712, 3.369, 7.905], [3.36, 5.315, 14.641], [4.268, 0.06, 22.315], [3.871, 7.974, 13.418], [5.74, 0.061, 20.93], [3.211, 10.464, 18.724], [2.975, 8.817, 22.687], [8.26, 7.059, 20.736], [6.626, 0.122, 17.123], [7.27, 8.917, 19.057], [0.485, 1.342, 17.063], [8.263, 3.56, 20.737], [8.014, 5.646, 14.914], [4.268, 3.56, 22.318], [6.852, 5.313, 21.221], [2.353, 5.329, 19.002], [2.837, 3.15, 15.466], [5.735, 7.061, 20.928], [0.169, 1.81, 22.738], [0.168, 8.811, 22.74], [8.267, 2.706, 15.076], [10.18, 2.635, 12.095], [8.24, 3.628, 18.598], [10.068, 10.152, 18.041], [0.172, 6.09, 15.41], [3.014, 0.061, 20.729], [5.416, 8.809, 22.743], [1.777, 8.807, 19.064], [9.52, 3.56, 22.318], [2.094, 5.918, 12.178], [1.601, 5.315, 21.216], [4.44, 8.906, 18.714], [9.473, 5.051, 18.141], [4.68, 6.87, 17.279], [1.605, 1.812, 21.215], [0.484, 7.063, 20.925], [7.108, 5.322, 19.139], [6.855, 1.81, 21.223], [4.298, 1.659, 18.686], [1.755, 1.698, 19.068], [3.99, 7.234, 15.225], [8.534, 6.745, 18.571], [5.74, 3.561, 20.931], [2.232, 7.231, 16.633], [1.604, 8.813, 21.213], [0.489, 0.062, 20.924], [0.166, 5.312, 22.74], [5.413, 5.312, 22.744], [5.327, 8.297, 10.01], [2.882, 3.402, 18.59], [9.518, 7.061, 22.317], [8.266, 0.054, 20.737], [4.207, 1.444, 15.739], [1.804, 1.447, 15.286], [6.95, 1.856, 19.072], [8.181, 0.23, 18.585], [3.012, 3.563, 20.734], [9.523, 0.058, 22.317], [8.226, 5.313, 22.691], [8.229, 1.813, 22.692], [5.973, 8.556, 17.193], [2.972, 5.316, 22.687], [7.198, 3.156, 16.786], [1.578, 3.262, 17.018], [6.853, 8.811, 21.221], [3.008, 7.07, 20.731], [0.487, 3.563, 20.925], [2.976, 1.813, 22.686], [4.265, 7.062, 22.316], [5.416, 1.81, 22.743], [3.134, 7.154, 18.491], [4.116, 9.292, 15.95], [8.226, 8.81, 22.694], [5.606, 1.946, 17.212], [9.465, 2.042, 18.366], [7.166, 6.376, 10.228], [4.188, 3.617, 17.054], [8.486, 8.178, 14.087], [10.377, 1.025, 11.751], [9.496, 5.328, 14.907], [10.139, 8.816, 13.725], [1.072, 9.749, 12.103], [1.936, 7.345, 11.623], [0.249, 3.335, 13.417], [7.577, 7.428, 17.084], [9.719, 3.853, 14.403], [6.317, 0.939, 12.488], [0.511, 8.738, 15.353], [8.621, 4.851, 11.822], [9.478, 1.366, 15.783], [0.423, 8.923, 18.25]]}, "structure_after_r2SCAN": {"cell_angstrom": [10.5, 10.5, 28.0], "elements": "O Si Si Si O O O Si O O O Si Si O Si O Si Si Si O Si O O Si O O O Si Si O O O O O Si O O Si O O Si O O O O Si O O Si O O O O Si O Si O O O Si Si O O Si O O O O O O O O Hf O O Hf O O O O Hf O O Hf Hf O Hf O O O Hf O Hf O O O O O Hf O Hf O O O Hf O O Hf O O Hf Hf O O Hf O O O O Hf Hf O O O O Hf O Hf O O Hf O O O Hf O O O Hf O Hf O O Hf O O O O Be Be Ga Be Be Be O O Ga O O O Be", "tags": "11100011111001000110111001011001110001011000001100101011000001110010000121212211121221122211111221212111221211112122221122111122221211222222112111111111111111111", "positions_angstrom": [[10.39, 10.499, 12.841], [4.837, 3.471, 11.318], [6.389, 7.382, 9.231], [1.159, 3.825, 6.045], [6.919, 7.622, 6.061], [6.469, 1.469, 6.282], [10.357, 4.143, 9.976], [9.286, 3.582, 11.029], [7.089, 2.186, 13.732], [7.48, 0.313, 11.246], [2.181, 10.594, 16.865], [8.874, 3.632, 6.37], [10.361, 4.846, 8.546], [1.365, 0.089, 10.832], [3.841, 4.795, 5.849], [1.033, 4.197, 7.632], [7.846, 0.888, 6.959], [8.126, 1.097, 10.042], [3.871, 9.014, 10.087], [4.77, 3.497, 5.45], [7.171, 5.574, 11.583], [5.604, 10.18, 13.45], [10.416, 7.728, 17.616], [8.081, 8.376, 6.944], [1.217, 0.791, 8.282], [3.924, 3.915, 12.589], [1.856, 8.238, 7.462], [0.627, 7.522, 16.106], [0.522, 10.471, 9.46], [8.982, 2.022, 6.664], [10.392, 9.069, 8.914], [0.943, 8.284, 12.399], [6.794, 6.525, 12.818], [6.023, 7.541, 15.065], [2.26, 1.358, 7.179], [3.602, 4.779, 7.448], [3.718, 9.927, 8.672], [7.38, 6.978, 14.271], [2.317, 4.683, 5.256], [9.755, 0.804, 10.155], [3.076, 0.255, 15.383], [7.567, 8.204, 8.504], [1.594, 2.268, 6.03], [10.159, 4.002, 5.419], [4.715, 6.122, 5.527], [6.066, 3.047, 6.333], [5.195, 1.944, 11.427], [2.959, 10.386, 13.79], [0.318, 7.854, 7.938], [0.245, 6.421, 8.712], [3.978, 9.945, 11.411], [8.157, 9.908, 6.403], [1.732, 3.786, 13.642], [4.162, 3.597, 8.39], [8.138, 2.711, 10.304], [4.183, 9.624, 12.972], [7.372, 3.883, 5.809], [3.384, 2.216, 7.991], [7.768, 0.681, 8.545], [3.17, 9.232, 7.296], [5.41, 7.195, 6.537], [4.047, 3.88, 9.958], [6.126, 4.4, 11.45], [2.765, 4.937, 13.046], [5.585, 6.609, 8.052], [2.811, 0.039, 6.403], [2.675, 7.988, 10.343], [9.612, 7.793, 6.817], [8.996, 4.578, 7.693], [4.389, 8.449, 6.605], [5.712, 3.369, 7.905], [3.358, 5.406, 14.552], [4.298, 0.23, 22.178], [3.885, 8.054, 13.344], [5.771, 0.231, 20.794], [3.21, 10.641, 18.583], [3.006, 8.988, 22.551], [8.291, 7.23, 20.599], [6.627, 0.263, 17.004], [7.288, 9.061, 18.933], [0.448, 1.529, 16.904], [8.294, 3.73, 20.6], [8.017, 5.577, 14.893], [4.299, 3.731, 22.181], [6.883, 5.484, 21.085], [2.362, 5.49, 18.877], [2.868, 3.235, 15.325], [5.766, 7.232, 20.791], [0.2, 1.98, 22.602], [0.199, 8.982, 22.604], [8.192, 3.131, 14.92], [10.199, 2.625, 12.049], [8.248, 3.793, 18.452], [10.058, 10.314, 17.866], [0.187, 6.264, 15.279], [3.045, 0.232, 20.593], [5.446, 8.98, 22.607], [1.773, 8.991, 18.933], [9.551, 3.73, 22.182], [2.152, 5.954, 12.059], [1.632, 5.485, 21.08], [4.445, 9.09, 18.588], [9.45, 5.216, 17.94], [4.686, 7.013, 17.207], [1.636, 1.983, 21.078], [0.515, 7.234, 20.789], [7.125, 5.495, 19.014], [6.886, 1.981, 21.087], [4.309, 1.823, 18.555], [1.772, 1.863, 18.939], [3.995, 7.303, 15.129], [8.533, 6.918, 18.423], [5.771, 3.732, 20.794], [2.241, 7.366, 16.518], [1.635, 8.983, 21.077], [0.52, 0.233, 20.788], [0.197, 5.482, 22.604], [5.444, 5.482, 22.607], [5.341, 8.298, 10.016], [2.89, 3.563, 18.432], [9.548, 7.232, 22.181], [8.297, 0.225, 20.601], [4.203, 1.535, 15.636], [1.791, 1.559, 15.143], [6.947, 2.013, 18.939], [8.188, 0.392, 18.448], [3.043, 3.733, 20.597], [9.553, 0.229, 22.18], [8.257, 5.484, 22.555], [8.26, 1.983, 22.556], [5.958, 8.716, 17.061], [3.003, 5.487, 22.55], [7.16, 3.36, 16.698], [1.594, 3.396, 16.87], [6.884, 8.982, 21.084], [3.039, 7.241, 20.595], [0.518, 3.734, 20.789], [3.007, 1.984, 22.55], [4.296, 7.233, 22.179], [5.447, 1.981, 22.607], [3.133, 7.322, 18.375], [4.129, 9.392, 15.848], [8.257, 8.981, 22.557], [5.624, 2.093, 17.084], [9.469, 2.192, 18.303], [7.192, 6.397, 10.213], [4.201, 3.759, 16.906], [8.522, 8.083, 14.043], [10.406, 1.028, 11.699], [9.568, 5.452, 14.763], [10.123, 8.843, 13.666], [1.074, 9.765, 12.082], [1.951, 7.392, 11.571], [0.303, 3.363, 13.312], [7.611, 7.617, 16.928], [9.807, 4.035, 14.206], [6.348, 1.02, 12.485], [0.488, 8.903, 15.3], [8.625, 4.839, 11.802], [9.422, 1.797, 15.706], [0.44, 9.107, 18.087]]}, "run_times": ["melt and quench of 2 cells with the learned potential PET-MAD, 64 runs (161 atoms): 1,880 to 5,848 s each on 4 vCPUs (AMD EPYC, Intel Xeon).", "r²SCAN relaxation, 127 runs (161 atoms): 128 to 845 s each on 16 vCPUs (AMD EPYC, Intel Xeon).", "HSE06 single point, 4 runs (161 atoms): 317 to 617 s each on 16 vCPUs (AMD EPYC)."]}